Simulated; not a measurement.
{"formula": "BN", "space_group": "P6_3/mmc", "property": "a dopant's or impurity's charge states, levels and formation energy", "of": {"defect": "Au on B's site"}, "series": ["Guests on B's site in BN (P6_3/mmc)", "Au on B's site in different crystals"], "results": {"r²SCAN+rVV10": {"method": {"name": "r²SCAN+rVV10 supercell at one k-point, searched from several starting structures in PBEsol, corrected for its size, and set against HSE06's band edges, with the energies of the states that are stable or nearly so from a larger supercell of 200 atoms", "program": "VASP 6.6.1 for the supercells and the alignment of the band edges, and our DFT code for the host's permittivities, gap in HSE06 and competing phases, with our own scripts for the search, the relaxations and the size correction", "known_error": "As it's run here, against 33 measured levels of 4d and 5d metals on a site (21 in Si or Ge), this method was 0.18 eV off on average, or 14% of the gap (35% at worst), and mostly too high, where guessing mid-gap is 26% off. Any that it didn't find in the gap (5) count as at its edge. That passed our mark. The tests of the method as it's run here weren't blind: the calculation, and our rules for which values count, were refined after results on those cases had been seen, though nothing was fitted to them. Formation energies were checked only for 8 interstitial 3d metals in Si, and were 0.43 eV (16%) from measured ones on average, and mostly too low.", "formation_energies": "They are VASP's, all lowered by 0.01 eV, which is our DFT code's difference from it on single points at a charge of 0, each with its own elements. That is because VASP's PAW files here are lighter."}, "values": {"host_band_gap_in_HSE06_eV": 5.51, "stable_charges": [1, 0, -1, -2], "transition_levels": [{"charges": "+1/0", "above_valence_band_eV": 1.03, "below_conduction_band_eV": 4.49}, {"charges": "0/-1", "above_valence_band_eV": 3.02, "below_conduction_band_eV": 2.49}, {"charges": "-1/-2", "above_valence_band_eV": 3.76, "below_conduction_band_eV": 1.76}], "formation_energy_with_fermi_level_at_valence_band_top_eV": {"+2": 7.63, "+1": 7.32, "0": 8.35, "-1": 11.37, "-2": 15.12}, "formation_energy_with_fermi_level_in_mid_gap_eV": 8.35, "growth_for_these_energies": {"favours_the_defect": "most", "chemical_potentials_from_elements_at_0_K_eV": {"Au": 0.0, "B": -1.77}, "in_equilibrium_with": ["elemental Au", "N₂ gas at 1000 K and 1 bar"]}, "unpaired_electrons": {"+1": 1, "0": 2, "-1": 1, "-2": 0}, "capture_of_a_carrier": {"charge_before": -1, "captures": "hole", "zero_phonon_line_eV": 3.02, "relaxation_energy_eV": 0.37, "mean_phonon_energy_meV": 121, "huang_rhys_factor": 3.1, "classical_barrier_to_nonradiative_capture_eV": 4.68, "emission_peak_if_radiative_eV": 2.65, "emission_width_at_300_K_eV": 0.51}}, "bader_charges": {"method": "Bader's partition of r²SCAN+rVV10's density in our DFT code, on VASP's structures and spins, in units of e. They are usually much smaller than formal charges.", "by_the_cell's_charge": {"+1": {"guest": 0.89, "atom_that_it_replaces": 2.31, "nearest_neighbours": [{"element": "N", "count": 4, "mean_charge": -1.84, "in_the_perfect_crystal": -2.31}]}, "0": {"guest": 0.67, "atom_that_it_replaces": 2.31, "nearest_neighbours": [{"element": "B", "count": 1, "mean_charge": 2.28, "in_the_perfect_crystal": 2.31}, {"element": "N", "count": 4, "mean_charge": -1.92, "in_the_perfect_crystal": -2.31}]}, "−1": {"guest": 0.5, "atom_that_it_replaces": 2.31, "nearest_neighbours": [{"element": "B", "count": 1, "mean_charge": 2.23, "in_the_perfect_crystal": 2.31}, {"element": "N", "count": 4, "mean_charge": -2.02, "in_the_perfect_crystal": -2.31}]}, "−2": {"guest": 0.35, "atom_that_it_replaces": 2.31, "nearest_neighbours": [{"element": "B", "count": 3, "mean_charge": 2.27, "in_the_perfect_crystal": 2.31}, {"element": "N", "count": 3, "mean_charge": -2.12, "in_the_perfect_crystal": -2.31}]}}}, "second_code": {"method": "Our DFT code repeated the stable states in r²SCAN+rVV10 as single points on VASP's structures and spins, with its own PAW files and its own energies of the elements. It then searched each for a lower electronic state, with the spin free and the atoms held. The structures, the band edges, any change in a larger supercell and any hydrogen-like estimate are taken from the first calculation, so those aren't checked.", "levels_above_valence_band": {"(+1/0)": {"VASP_eV": 1.03, "dft_eV": 1.03, "difference_as_percent_of_the_gap": 0.1}, "(0/−1)": {"VASP_eV": 3.02, "dft_eV": 3.0, "difference_as_percent_of_the_gap": -0.3}, "(−1/−2)": {"VASP_eV": 3.76, "dft_eV": 3.75, "difference_as_percent_of_the_gap": -0.1}}, "formation_energy_from_the_elements_in_mid_gap": {"VASP_eV": 10.13, "dft_eV": 10.12, "difference_as_percent": -0.1}, "search_by_charge": {"+1": "It found no state more than 0.05 eV lower.", "0": "It found no state more than 0.05 eV lower.", "−1": "It found no state more than 0.05 eV lower.", "−2": "It found no state more than 0.05 eV lower."}}, "g0w0": {"method": "Our DFT code ran G₀W₀ from r²SCAN, without spin–orbit coupling, on the host's own cell, with a k-mesh of 6×6×2, and on the defect's closed shells, with the supercell's 96 sites and one k-point. A closed shell's quasiparticle gives the level with the atoms held, and our own code corrects that for the cell's size, taking its charge as a point. VASP's energy of the relaxation that follows is added where an electron leaves, and subtracted where one arrives. A level that takes several electrons at once is the mean of its steps. These levels weren't converged in the cell's size or checked against measurements, and a d or f level can depend strongly on the functional from which G₀W₀ starts.", "host's_gap_eV": 6.34, "levels": {"(−1/−2)": {"r²SCAN+rVV10's_level_as_percent_of_HSE06's_gap": 68, "G₀W₀'s_level_above_its_valence_band_eV": 4.12, "as_percent_of_its_gap": 65, "steps": [{"from_charge": -2, "to_charge": -1, "G₀W₀'s_level_with_the_atoms_held_eV": 3.63, "r²SCAN+rVV10's_relaxation_energy_eV": 0.62, "change_in_a_larger_supercell_eV": -0.13}]}}}}, "HSE06": {"method": {"name": "HSE06 supercell at one k-point, with the atoms relaxed from where r²SCAN+rVV10 left them after a search in PBEsol, and also from where the other hybrid did, and from its own state with a further hole, and corrected for its size, with r²SCAN+rVV10's changes of energy in a larger supercell of 200 atoms", "program": "Our DFT code, after the semilocal runs in VASP 6.6.1, with our own scripts for the search, the relaxations and the size correction", "known_error": "As it's run here, against 33 measured levels of 4d and 5d metals on a site (21 in Si or Ge), this method was 0.12 eV off on average, or 10% of the gap (32% at worst), and mostly too high, where guessing mid-gap is 26% off. Any that it didn't find in the gap (6) count as at its edge. That passed our mark. The tests of the method as it's run here weren't blind: the calculation, and our rules for which values count, were refined after results on those cases had been seen, though nothing was fitted to them."}, "values": {"host_band_gap_eV": 5.51, "stable_charges": [1, 0, -1, -2], "transition_levels": [{"charges": "+1/0", "above_valence_band_eV": 0.83, "below_conduction_band_eV": 4.68}, {"charges": "0/-1", "above_valence_band_eV": 2.94, "below_conduction_band_eV": 2.57}, {"charges": "-1/-2", "above_valence_band_eV": 3.62, "below_conduction_band_eV": 1.89}], "capture_of_a_carrier": {"charge_before": -1, "captures": "hole", "zero_phonon_line_eV": 2.94, "relaxation_energy_eV": 0.37, "mean_phonon_energy_meV": 126, "huang_rhys_factor": 3.0, "classical_barrier_to_nonradiative_capture_eV": 4.44, "emission_peak_if_radiative_eV": 2.57, "emission_width_at_300_K_eV": 0.51}}}, "DD-RSH-CAM": {"method": {"name": "DD-RSH-CAM supercell at one k-point, with the atoms relaxed from where r²SCAN+rVV10 left them after a search in PBEsol, and from its own state with a further hole, and corrected for its size, with r²SCAN+rVV10's changes of energy in a larger supercell of 200 atoms", "program": "Our DFT code, after the semilocal runs in VASP 6.6.1, with our own scripts for the search, the relaxations and the size correction", "known_error": "As it's run here, against 31 measured levels of 4d and 5d metals on a site (21 in Si or Ge), this method was 0.17 eV off on average, or 13% of the gap (32% at worst), and mostly too high, where guessing mid-gap is 25% off. Any that it didn't find in the gap (6) count as at its edge. That passed our mark. It gave no value for 2 more. The tests of the method as it's run here weren't blind: the calculation, and our rules for which values count, were refined after results on those cases had been seen, though nothing was fitted to them."}, "values": {"host_band_gap_eV": 6.73, "stable_charges": [1, 0, -1, -2], "transition_levels": [{"charges": "+1/0", "above_valence_band_eV": 1.23, "below_conduction_band_eV": 5.5}, {"charges": "0/-1", "above_valence_band_eV": 3.67, "below_conduction_band_eV": 3.06}, {"charges": "-1/-2", "above_valence_band_eV": 4.39, "below_conduction_band_eV": 2.34}], "capture_of_a_carrier": {"charge_before": -1, "captures": "hole", "zero_phonon_line_eV": 3.67, "relaxation_energy_eV": 0.41, "mean_phonon_energy_meV": 133, "huang_rhys_factor": null, "classical_barrier_to_nonradiative_capture_eV": 6.41, "emission_peak_if_radiative_eV": 3.26, "emission_width_at_300_K_eV": 0.56}}}}, "agreement": "The functionals r²SCAN+rVV10, HSE06 and DD-RSH-CAM agree that this defect can turn positive (a donor level) or negative (an acceptor level), and that it is stable at a charge of +1, 0, −1 and −2. A level counts here however deep it is, and needn't dope the crystal. Of the levels that can be compared, (+1/0) differs most: r²SCAN+rVV10, HSE06 and DD-RSH-CAM put it 19%, 15% and 18% of the way up their gaps, and differ by 4% of the gap. These results aren't independent: the hybrids start from r²SCAN+rVV10's structures and spins, from each other's, or from their own with a further hole, and try no other charge, and r²SCAN+rVV10 takes HSE06's band edges.", "formation_energy_from_the_elements_in_mid_gap": {"about": "The guest comes from its element at 0 K, and any atom that it replaces returns to its own, so no compound limits their chemical potentials. The Fermi level is in the middle of HSE06's gap, and each method has its own lowest charge there. The elements have r²SCAN's structures and magnetic orders in each method, but for weak moments and moves worth under 0.05 eV, and any change that r²SCAN found in a larger supercell is added in each, unless the notes on HSE06 say otherwise. Unless it's noted otherwise, the r²SCAN and rev-vdW-DF2 values are VASP's, shifted by our DFT code's difference from it on single points in r²SCAN. The HSE06 value comes from the same code and supercells as its levels, with no dispersion forces. The rev-vdW-DF2 value comes from single points in VASP on r²SCAN's structures and spins, at each charge within 0.5 eV of the lowest in r²SCAN. HSE06's and rev-vdW-DF2's formation energies haven't been checked against measurements.", "r²SCAN+rVV10": {"program": "VASP, shifted towards our DFT code", "charge": 0, "energy_eV": 10.12}, "HSE06": {"program": "our DFT code", "charge": 0, "energy_eV": 10.53, "by_charge_with_fermi_level_at_valence_band_top_eV": {"+1": 9.7, "0": 10.53, "−1": 13.47, "−2": 17.1}}, "rev-vdW-DF2": {"program": "VASP, shifted towards our DFT code", "charge": 0, "energy_eV": 9.95}, "agreement": {"on_the_sign": "they agree", "spread_eV": 0.58, "spread_as_percent_of_the_mean_size": 6}}, "explaining_quantities": {"about": "These are for the first supercell, and the charges that came out stable, except those whose energy is only an estimate. Each functional relaxes from the last one's structure, and stops once it's predicted to gain under 8 meV more (16 in r²SCAN, after its first step), so distances may be a few hundredths of an Å off its own minimum, or still the last one's. One k-point can split bonds that should be equal, by as much as 6% for a soft centre in a narrow gap, and so a splitting of that size doesn't show a real distortion. A guest's move off its site may be false too. Orbitals are Kohn–Sham ones at the supercell's one k-point, which misses the band edges, and count from that functional's own valence-band top with no correction for the cell's charge, so they aren't transition levels. The nearest atoms needn't all be bonded.", "host_band_edges_on_r²SCAN+rVV10's_structure_with_the_mean_potentials_aligned": {"r²SCAN+rVV10": {"valence_band_top_eV": 0.0, "conduction_band_bottom_eV": 4.76}, "HSE06": {"valence_band_top_eV": -0.55, "conduction_band_bottom_eV": 4.96}}, "host_static_permittivity_in_r²SCAN_principal_values": [3.2, 6.3, 6.3], "r²SCAN+rVV10": {"moments_and_shares": "within VASP's atomic spheres", "nearest_atoms_of_the_replaced_atom_Å": {"N": [1.44, 1.44, 1.44]}, "by_charge": {"+1": {"nearest_atoms_Å": {"N": [1.97, 2.08, 2.1, 2.22]}, "guest_off_its_site_Å": 1.34, "largest_move_of_a_host_atom_Å": 0.42, "the_cell's_moment_μB": 1, "moment_on_the_guest_μB": 0.19, "highest_filled_orbital": {"eV": 0.16, "percent_on_the_guest": 33}, "lowest_empty_orbital": {"eV": 0.78, "percent_on_the_guest": 37}}, "0": {"nearest_atoms_Å": {"N": [2.05, 2.14, 2.14, 2.25], "B": [2.49]}, "guest_off_its_site_Å": 1.33, "largest_move_of_a_host_atom_Å": 0.38, "the_cell's_moment_μB": 2, "moment_on_the_guest_μB": 0.44, "highest_filled_orbital": {"eV": 0.86, "percent_on_the_guest": 38}, "lowest_empty_orbital": {"eV": 2.11, "percent_on_the_guest": 33}}, "-1": {"nearest_atoms_Å": {"N": [2.16, 2.18, 2.18, 2.22], "B": [2.37, 2.64, 2.69]}, "guest_off_its_site_Å": 1.32, "largest_move_of_a_host_atom_Å": 0.43, "the_cell's_moment_μB": 1, "moment_on_the_guest_μB": 0.2, "highest_filled_orbital": {"eV": 2.09, "percent_on_the_guest": 26}, "lowest_empty_orbital": {"eV": 2.48, "percent_on_the_guest": 28}}, "-2": {"nearest_atoms_Å": {"N": [2.16, 2.16, 2.18], "B": [2.42, 2.46, 2.63]}, "guest_off_its_site_Å": 1.31, "largest_move_of_a_host_atom_Å": 1.04, "the_cell's_moment_μB": 0, "highest_filled_orbital": {"eV": 2.13, "percent_on_the_guest": 24}, "lowest_empty_orbital": {"eV": 4.73, "percent_on_the_guest": 38}}}}, "HSE06": {"moments_and_shares": "Hirshfeld's and Voronoi's, in our DFT code", "nearest_atoms_of_the_replaced_atom_Å": {"N": [1.44, 1.44, 1.44]}, "by_charge": {"+1": {"nearest_atoms_Å": {"N": [1.94, 2.05, 2.08, 2.2]}, "guest_off_its_site_Å": 1.29, "largest_move_of_a_host_atom_Å": 0.37, "the_cell's_moment_μB": 1, "moment_on_the_guest_μB": 0.22, "highest_filled_orbital": {"eV": 0.0, "percent_on_the_guest": 21}, "lowest_empty_orbital": {"eV": 1.56, "percent_on_the_guest": 33}}, "0": {"nearest_atoms_Å": {"N": [2.04, 2.09, 2.09, 2.22], "B": [2.52]}, "guest_off_its_site_Å": 1.27, "largest_move_of_a_host_atom_Å": 0.34, "the_cell's_moment_μB": 2, "moment_on_the_guest_μB": 0.57, "highest_filled_orbital": {"eV": 0.78, "percent_on_the_guest": 30}, "lowest_empty_orbital": {"eV": 2.98, "percent_on_the_guest": 26}}, "-1": {"nearest_atoms_Å": {"N": [2.12, 2.13, 2.15, 2.2], "B": [2.43, 2.62]}, "guest_off_its_site_Å": 1.27, "largest_move_of_a_host_atom_Å": 0.41, "the_cell's_moment_μB": 1, "moment_on_the_guest_μB": 0.28, "highest_filled_orbital": {"eV": 2.17, "percent_on_the_guest": 21}, "lowest_empty_orbital": {"eV": 3.37, "percent_on_the_guest": 26}}, "-2": {"nearest_atoms_Å": {"N": [2.13, 2.13, 2.18], "B": [2.44, 2.47, 2.64]}, "guest_off_its_site_Å": 1.28, "largest_move_of_a_host_atom_Å": 1.03, "the_cell's_moment_μB": 0, "highest_filled_orbital": {"eV": 2.12, "percent_on_the_guest": 22}, "lowest_empty_orbital": {"eV": 5.66, "percent_on_the_guest": 16}}}}, "DD-RSH-CAM": {"moments_and_shares": "Hirshfeld's and Voronoi's, in our DFT code", "nearest_atoms_of_the_replaced_atom_Å": {"N": [1.44, 1.44, 1.44]}, "by_charge": {"+1": {"nearest_atoms_Å": {"N": [1.92, 2.05, 2.13, 2.2]}, "guest_off_its_site_Å": 1.26, "largest_move_of_a_host_atom_Å": 0.33, "the_cell's_moment_μB": 1, "moment_on_the_guest_μB": 0.12, "highest_filled_orbital": {"eV": 0.0, "percent_on_the_guest": 3}, "lowest_empty_orbital": {"eV": 2.7, "percent_on_the_guest": 35}}, "0": {"nearest_atoms_Å": {"N": [2.06, 2.1, 2.11, 2.26]}, "guest_off_its_site_Å": 1.23, "largest_move_of_a_host_atom_Å": 0.32, "the_cell's_moment_μB": 2, "moment_on_the_guest_μB": 0.5, "highest_filled_orbital": {"eV": 0.48, "percent_on_the_guest": 29}, "lowest_empty_orbital": {"eV": 4.29, "percent_on_the_guest": 24}}, "-1": {"nearest_atoms_Å": {"N": [2.13, 2.14, 2.16, 2.24], "B": [2.52, 2.58]}, "guest_off_its_site_Å": 1.24, "largest_move_of_a_host_atom_Å": 0.4, "the_cell's_moment_μB": 1, "moment_on_the_guest_μB": 0.26, "highest_filled_orbital": {"eV": 2.23, "percent_on_the_guest": 21}, "lowest_empty_orbital": {"eV": 4.72, "percent_on_the_guest": 25}}, "-2": {"nearest_atoms_Å": {"N": [2.14, 2.14, 2.18], "B": [2.49, 2.51, 2.65]}, "guest_off_its_site_Å": 1.24, "largest_move_of_a_host_atom_Å": 1.03, "the_cell's_moment_μB": 0, "highest_filled_orbital": {"eV": 2.15, "percent_on_the_guest": 23}, "lowest_empty_orbital": {"eV": 6.87, "percent_on_the_guest": 16}}}}}, "structure": {"host": {"relaxed_in": "r²SCAN+rVV10", "relaxed_by": "our DFT code", "cell": {"a": 2.501, "c": 6.529}, "sites": [["B", "2c", "1/3", "2/3", 0.25], ["N", "2d", "1/3", "2/3", 0.75]], "starting_structure": "a measured one from the Crystallography Open Database"}, "defect_in_r²SCAN+rVV10": {"supercell_vectors_Å": [[3.751, -6.497, 6.529], [-7.502, 0.0, 6.529], [-5.001, -8.662, 0.0]], "the_16_nearest_atoms_from_the_guest_by_charge_Å": {"+1": [["N", -0.01, 1.1, 1.64], ["N", -1.44, -1.2, 0.9], ["N", 1.43, -1.2, 0.96], ["N", -0.01, -0.44, -2.18], ["B", -0.01, 1.05, -2.23], ["B", -1.29, 1.76, 1.5], ["B", 1.28, 1.76, 1.52], ["B", 1.28, -1.17, -2.19], ["B", -1.29, -1.17, -2.21], ["B", -2.56, -0.42, 1.23], ["B", 2.56, -0.42, 1.27], ["N", 1.25, 1.74, -2.11], ["N", -2.52, 1.02, 1.34], ["N", -1.26, 1.74, -2.15], ["N", 2.51, 1.03, 1.37], ["B", -1.26, -2.6, 1.09]], "0": [["N", -1.07, -0.6, -1.65], ["N", 0.26, 1.77, -1.16], ["N", 1.66, -0.64, -1.19], ["N", 0.29, 0.17, 2.23], ["B", -1.0, -0.57, 2.2], ["B", -2.25, 0.17, -1.51], ["B", -0.99, -2.02, -1.54], ["B", 1.56, -0.57, 2.17], ["B", 0.28, 1.64, 2.18], ["B", 1.55, -2.03, -1.36], ["B", -1.0, 2.37, -1.33], ["B", 2.8, 0.17, -1.23], ["B", 1.54, 2.35, -1.24], ["N", -2.24, 1.62, -1.39], ["N", 0.27, -2.73, -1.42], ["N", -0.97, -2.01, 2.15]], "-1": [["N", 1.16, -0.62, 1.71], ["N", -0.21, 1.73, 1.31], ["N", -1.56, -0.61, 1.4], ["N", -0.21, 0.16, -2.2], ["B", 1.07, -0.57, -2.03], ["B", -1.47, -0.57, -2.12], ["B", -0.2, 1.63, -2.13], ["B", 1.09, -2.01, 1.53], ["B", 2.33, 0.12, 1.52], ["B", -1.46, -2.0, 1.46], ["B", 1.06, 2.33, 1.41], ["B", -2.73, 0.15, 1.35], ["B", -1.46, 2.34, 1.32], ["N", 1.06, -2.02, -2.08], ["N", -0.19, -2.73, 1.47], ["N", 2.32, 0.16, -2.09]], "-2": [["N", -1.35, -0.64, -1.56], ["N", 1.36, -0.64, -1.55], ["N", 0.01, 0.15, 2.18], ["B", -1.25, -0.58, 1.99], ["B", 1.28, -0.58, 2.02], ["B", 0.02, 1.61, 2.08], ["B", -1.28, -2.03, -1.48], ["B", 1.28, -2.03, -1.49], ["B", -2.51, 0.11, -1.54], ["N", 0.0, 1.84, -2.31], ["B", 2.52, 0.11, -1.55], ["N", 0.0, -2.76, -1.43], ["N", -1.24, -2.03, 2.01], ["N", 1.26, -2.03, 2.02], ["B", 1.23, 2.33, -1.74], ["B", -1.22, 2.33, -1.73]]}}}, "notes": {"on all the methods": ["Charges from +2 to −2 were calculated, in a supercell of 96 atoms whose images lie 9.9 Å apart. There, at one mean-value k-point, away from Γ, VASP relaxed 64 defect structures with PBEsol, and then, with r²SCAN+rVV10, the best at each charge that the defect held. A relaxation stops, often at its first step in the second functional, once it is predicted to gain under 4 meV more in the first or 8 meV in the second (16 after its first step), and that gain is counted. One that runs out of steps may have up to 50 meV left. The size correction (after Kumagai and Oba) uses a static permittivity of 3.2 to 6.3 by axis. Of the structures in PBEsol, 44 began from random distortions, at charges of +2, +1, 0, −1 and −2. Where PBEsol left other forms near the best there, the lowest few were relaxed in r²SCAN+rVV10 too. Last, two in PBEsol began from the best structure of a nearby charge. That stage, with its finds carried to nearby charges, lowered the first supercell's own state by 0.24 eV at −2. Since the first supercell's size can decide between close structures, two more of them, at charges of −1 and −2, were relaxed in r²SCAN+rVV10 in a larger one too. No clearly lower state came of that.", "An electron that might trap itself beside it wasn't sought.", "Only the nearest neighbours are listed, so longer bonds may be left out.", "Every value leaves out spin–orbit coupling, which in r²SCAN+rVV10 hardly changes the host's gap. It is strong in the 5d shell of Au, so any level or spin that involves that shell is less sure.", "The host was relaxed with its symmetry kept. On a coarser k-mesh that both codes took, VASP's gap with the supercell's PAW files differs from our DFT code's in HSE06 by −0.008 eV (−0.1%), and in DD-RSH-CAM by −0.008 eV (−0.1%).", "DD-RSH-CAM's share of exact exchange comes from the electronic permittivity in r²SCAN, and wasn't made self-consistent. Fitted to the screening in the random-phase approximation on r²SCAN's bands, its inverse range is 1.42 Å⁻¹.", "The search can still miss a lower structure. In 91 settled defects of a random sample, twelve further random starting structures at each charge that they held lowered the least energy at some Fermi level by over 0.1 eV in 11, in r²SCAN's first supercell. The median of those falls was 0.4 eV (17% of the gap), and the largest 1.9 eV. Counting unstable charges too, 27 of 424 states fell by over 0.1 eV. This record's values include no such further random structures.", "At a charge of −2, the stage with random starts replaced the search's earlier state, for a gain of under 0.5 eV. That earlier state may not have gone on to any larger supercell or hybrid, where it could be the lower. ", "To scale any error here, 0.1 eV is 1.8% of this crystal's gap in HSE06. The tests and other runs of ours that the methods' notes cite mostly used earlier builds of the programs."], "on r²SCAN+rVV10": ["Aligned by the mean electrostatic potential, HSE06's valence-band top lies 0.55 eV below r²SCAN+rVV10's, and its conduction-band bottom 0.21 eV above r²SCAN+rVV10's, whose gap is 4.76 eV with the supercell's settings. Unless it is said below, a deep level stays put while those edges move, so its depth changes by that edge's shift.", "With r²SCAN+rVV10, VASP also relaxed the states that are stable or nearly so in a larger supercell, of 200 atoms whose images lie 12.5 Å apart, and corrected them likewise. That changed their energies by −0.03 eV at +1, −0.02 eV at 0, +0.04 eV at −1 and −0.09 eV at −2. The results include those changes, while the structures and the relaxation that follows a capture are the first cell's. Any other charge takes the change of the nearest one that was repeated. Counting from the valence-band top, the first cell alone gave (+1/0) at 1.02 eV; (0/−1) at 2.96 eV; (−1/−2) at 3.88 eV. A still larger cell might move (−1/−2) by up to as much again, either way.", "At a charge of 0, with two unpaired electrons and 84% of the atoms' spin on one Au and three N, it has 4 N at 2.05 to 2.25 Å and 1 B at 2.49 Å, where B had 3 N at 1.44 Å, and lies 1.3 Å off the site. At a charge of −1, with one unpaired electron and 83% of the atoms' spin on two N and one Au, it has 4 N at 2.16 to 2.22 Å and 1 B at 2.37 Å, where B had 3 N at 1.44 Å, and lies 1.3 Å off the site. At a charge of +1, with one unpaired electron and 80% of the atoms' spin on two N and one Au, it has 4 N at 1.97 to 2.22 Å, where B had 3 N at 1.44 Å, and lies 1.3 Å off the site. At a charge of −2, it has 3 N at 2.16 to 2.18 Å and 3 B at 2.42 to 2.63 Å, where B had 3 N at 1.44 Å (of which 1 N is now 2.95 Å away), and lies 1.3 Å off the site, and one N atom has moved 1.0 Å off its site.", "At a charge of −1 the defect can capture a hole from the valence-band top, which frees 3.02 eV. The atoms then move, by 1.3 amu^½ Å in mass-weighted distance, and give 0.37 eV to phonons, so the emission peaks at 2.65 eV. Of that relaxation, 0.13 eV is the correction for the cell's size, mostly for the ions' polarisation beyond it. The motion and its forces are only those within the cell. By the forces that set off that motion, the phonons' mean energy is 121 meV, and so the Huang–Rhys factor is 3.1. That makes the band 0.50 eV wide at half its height in the cold, and 0.51 eV at 300 K. The two states' parabolas cross 4.7 eV up, which is the classical barrier to capture without light. Any error in HSE06's gap passes into these energies. Stiff modes rule the phonons' mean energy, so the Huang–Rhys factor is a lower bound. This isn't the light of a transition within Au's own d or f shells, which wasn't calculated. In our tests of an earlier version of this method in GaN, emission peaks were 0.15 to 0.9 eV too low, or 4 to 26% of its gap.", "Each layer's mean position in its plane was held, since in a supercell one defect can make whole layers slide, as it couldn't in a large crystal. Where Au has a partly filled d or f shell, its levels are less sure, since r²SCAN misplaces such a shell.", "N₂ is taken as no richer than at 1000 K and 1 bar, and all else is at 0 K.", "The supercell's shape and volume were held, and the strain around this Au reaches its images, so the formation energies may be too high or too low.", "The size correction reaches 1.8 eV in the first supercell, so the energy at a charge of +2 is less sure. HSE06 often makes so wide a gap too narrow, by a few tenths of an eV or, in the widest, by over 2 eV, so levels may lie further from one edge or both than is given, and one just inside the true gap may be missed. The edges' error also passes into the formation energies of charged states, and of those with a shallow or localised carrier.", "The chemical potentials rest on energies at 0 K in r²SCAN+rVV10, by our DFT code, of the elements, the host and any competing phases, each relaxed within its symmetry and searched for lower magnetic states in small cells. Those phases were picked from lists of known and predicted crystals by earlier calculations and learned potentials' estimates, so one may have been missed. Unmeasured cells that seem to be only the host with a little of the guest weren't counted."], "on HSE06": ["Our DFT code then relaxed the perfect cell and eight of the defect's structures in HSE06, on the same lattice but without dispersion forces. The perfect cell's atoms hardly moved. The valence-band top is the perfect cell's highest level, moved by HSE06's step from its k-point to the true top, and the gap of 5.5 eV is HSE06's by our DFT code.", "At each structure's end our DFT code searched for a lower electronic state, with the net spin free. The atoms were held in that search, so it can miss a state that is lower only once they have moved. For the states that count it found none more than 0.03 eV lower.", "At a charge of +2 the defect was also relaxed from the structure and spin that it first had in DD-RSH-CAM, which gave no clearly lower state that it holds tightly. At a charge of +1 the defect was also relaxed from this hybrid's state at a charge of 0, with a further hole put on another N nearby, which gave no clearly lower state with that hole trapped.", "With r²SCAN+rVV10, VASP also relaxed the states that are stable or nearly so in a larger supercell, of 200 atoms whose images lie 12.5 Å apart, and corrected them likewise. That changed their energies by −0.03 eV at +1, −0.02 eV at 0, +0.04 eV at −1 and −0.09 eV at −2. HSE06 wasn't run in that cell, and its energies at those charges are given the same changes. A still larger cell might move a level by up to as much again, either way. Any other charge takes the change of the nearest one that was repeated.", "As the Fermi level rises through the gap, the defect's charge goes from +1 to 0, then −1, then −2. (+1/0) lies 0.83 eV above the valence-band top and 4.68 eV below the conduction-band bottom. (0/−1) lies 2.94 eV above the valence-band top and 2.57 eV below the conduction-band bottom. (−1/−2) lies 3.62 eV above the valence-band top and 1.89 eV below the conduction-band bottom.", "Counting from the valence-band top, the study from r²SCAN+rVV10's energies, in the same gap, has (+1/0) at 1.03 eV; (0/−1) at 3.02 eV; (−1/−2) at 3.76 eV.", "At a charge of 0, with two unpaired electrons and 80% of the atoms' spin on one Au and three N, it has 4 N at 2.04 to 2.22 Å, where B had 3 N at 1.44 Å, and lies 1.3 Å off the site. At a charge of +1, with one unpaired electron and 78% of the atoms' spin on two N and one Au, it has 4 N at 1.94 to 2.20 Å, where B had 3 N at 1.44 Å, and lies 1.3 Å off the site. At a charge of −1, with one unpaired electron and 81% of the atoms' spin on two N and one Au, it has 4 N at 2.12 to 2.20 Å and 1 B at 2.43 Å, where B had 3 N at 1.44 Å, and lies 1.3 Å off the site. At a charge of −2, it has 3 N at 2.13 to 2.18 Å and 2 B at 2.44 to 2.47 Å, where B had 3 N at 1.44 Å (of which 1 N is now 2.92 Å away), and lies 1.3 Å off the site, and one N atom has moved 1.0 Å off its site.", "The defect's own relaxation in HSE06 gained 0.07 eV at +2, 0.04 eV at +1, 0.05 eV at 0, 0.04 eV at −1 and 0.03 eV at −2.", "At a charge of −1 the defect can capture a hole from the valence-band top, which frees 2.94 eV. The atoms then move, by 1.2 amu^½ Å in mass-weighted distance, and give 0.37 eV to phonons, so the emission peaks at 2.57 eV. Of that relaxation, 0.13 eV is the correction for the cell's size, mostly for the ions' polarisation beyond it. The motion and its forces are only those within the cell. By the forces that set off that motion, the phonons' mean energy is 126 meV, and so the Huang–Rhys factor is 3.0. That makes the band 0.51 eV wide at half its height in the cold, and 0.51 eV at 300 K. The two states' parabolas cross 4.4 eV up, which is the classical barrier to capture without light. Any error in HSE06's gap passes into these energies. Stiff modes rule the phonons' mean energy, so the Huang–Rhys factor is a lower bound. This isn't the light of a transition within Au's own d or f shells, which wasn't calculated. This hybrid's light, as it's calculated here, wasn't checked against measurement.", "Each layer's mean position in its plane was held, since in a supercell one defect can make whole layers slide, as it couldn't in a large crystal. Where Au has a partly filled d or f shell, its levels are less sure, since its starting structures and spins come from semilocal functionals, and a hybrid too can misplace such a shell.", "HSE06 often makes so wide a gap too narrow, by a few tenths of an eV or, in the widest, by over 2 eV, so levels may lie further from one edge or both than is given, and one just inside the true gap may be missed.", "The search can miss holes that are trapped on separate anions, and the hybrid was given a further start for them only where its notes say so, on one choice of atoms. So a state with several holes may lie lower than any here, by some tenths of an eV or more, which would move or add levels on the valence band's side.", "A further hole began with its spin parallel to the others. "], "on DD-RSH-CAM": ["Our DFT code then relaxed the perfect cell and seven of the defect's structures in DD-RSH-CAM, on the same lattice but without dispersion forces. The perfect cell's atoms hardly moved. The valence-band top is the perfect cell's highest level, moved by DD-RSH-CAM's step from its k-point to the true top, and the gap of 6.7 eV is DD-RSH-CAM's by our DFT code. DD-RSH-CAM's share of exact exchange falls from 100% at short range to 26% at long range, which is the inverse of the crystal's electronic permittivity, and is half way between at 0.3 Å.", "At each structure's end our DFT code searched for a lower electronic state, with the net spin free. The atoms were held in that search, so it can miss a state that is lower only once they have moved. At a charge of +2 the state that counts is that search's, with opposed moments and no net spin, and lies 0.04 eV below the state with no net spin from which the search began, which is part of its gain on relaxing.", "At a charge of +1 the defect was also relaxed from this hybrid's state at a charge of 0, with a further hole put on another N nearby, which gave no clearly lower state with that hole trapped.", "With r²SCAN+rVV10, VASP also relaxed the states that are stable or nearly so in a larger supercell, of 200 atoms whose images lie 12.5 Å apart, and corrected them likewise. That changed their energies by −0.03 eV at +1, −0.02 eV at 0, +0.04 eV at −1 and −0.09 eV at −2. DD-RSH-CAM wasn't run in that cell, and its energies at those charges are given the same changes. A still larger cell might move a level by up to as much again, either way. Any other charge takes the change of the nearest one that was repeated.", "As the Fermi level rises through the gap, the defect's charge goes from +1 to 0, then −1, then −2. (+1/0) lies 1.23 eV above the valence-band top and 5.50 eV below the conduction-band bottom. (0/−1) lies 3.67 eV above the valence-band top and 3.06 eV below the conduction-band bottom. (−1/−2) lies 4.39 eV above the valence-band top and 2.34 eV below the conduction-band bottom.", "Counting from the valence-band top, the study from r²SCAN+rVV10's energies, in HSE06's gap of 5.5 eV, has (+1/0) at 1.03 eV; (0/−1) at 3.02 eV; (−1/−2) at 3.76 eV. That puts (+1/0) 4.49 eV, (0/−1) 2.49 eV and (−1/−2) 1.76 eV below HSE06's conduction-band bottom.", "At a charge of 0, with two unpaired electrons and 83% of the atoms' spin on one Au and three N, it has 4 N at 2.06 to 2.26 Å, where B had 3 N at 1.44 Å, and lies 1.2 Å off the site. At a charge of +1, with one unpaired electron and 65% of the atoms' spin on two N, it has 4 N at 1.92 to 2.20 Å, where B had 3 N at 1.44 Å, and lies 1.3 Å off the site. At a charge of −1, with one unpaired electron and 70% of the atoms' spin on one N and one Au, it has 4 N at 2.13 to 2.24 Å and 2 B at 2.52 to 2.58 Å, where B had 3 N at 1.44 Å, and lies 1.2 Å off the site. At a charge of −2, it has 3 N at 2.14 to 2.18 Å and 2 B at 2.49 to 2.51 Å, where B had 3 N at 1.44 Å (of which 1 N is now 2.88 Å away), and lies 1.2 Å off the site, and one N atom has moved 1.0 Å off its site.", "The defect's own relaxation in DD-RSH-CAM gained 0.17 eV at +2, 0.09 eV at +1, 0.09 eV at 0, 0.11 eV at −1 and 0.08 eV at −2.", "At a charge of −1 the defect can capture a hole from the valence-band top, which frees 3.67 eV. The atoms then move, by 2.1 amu^½ Å in mass-weighted distance, and give 0.41 eV to phonons, so the emission peaks at 3.26 eV. Of that relaxation, 0.13 eV is the correction for the cell's size, mostly for the ions' polarisation beyond it. The motion and its forces are only those within the cell. By the forces that set off that motion, the phonons' mean energy is 133 meV. That makes the band 0.55 eV wide at half its height in the cold, and 0.56 eV at 300 K. The two states' parabolas cross 6.4 eV up, which is the classical barrier to capture without light. Any error in DD-RSH-CAM's gap passes into these energies. Stiff modes rule the phonons' mean energy, and far softer ones the atoms' motion, so that Huang–Rhys factor can't be trusted. This isn't the light of a transition within Au's own d or f shells, which wasn't calculated. This hybrid's light, as it's calculated here, wasn't checked against measurement.", "Each layer's mean position in its plane was held, since in a supercell one defect can make whole layers slide, as it couldn't in a large crystal. Where Au has a partly filled d or f shell, its levels are less sure, since its starting structures and spins come from semilocal functionals, and a hybrid too can misplace such a shell.", "The search can miss holes that are trapped on separate anions, and the hybrid was given a further start for them only where its notes say so, on one choice of atoms. So a state with several holes may lie lower than any here, by some tenths of an eV or more, which would move or add levels on the valence band's side.", "A further hole began with its spin parallel to the others. "]}, "run_times": ["HSE06 single point, with a search for lower states, in our DFT code (96 atoms): 127 s on 8 vCPUs (AMD EPYC).", "HSE06 relaxation, with a search for lower states, in our DFT code, 3 runs (96 atoms): 59 to 3,894 s each on 8 vCPUs (AMD EPYC, Intel Xeon).", "HSE06 band edges of the host in our DFT code (4 atoms): 4 s on 16 vCPUs (AMD EPYC).", "HSE06 relaxation, with a search for lower states, in our DFT code, 7 runs (96 atoms): 18 to 54 s each on one H200.", "DD-RSH-CAM single point, with a search for lower states, in our DFT code (96 atoms): 214 s on 8 vCPUs (AMD EPYC).", "DD-RSH-CAM relaxation, with a search for lower states, in our DFT code, 3 runs (96 atoms): 92 to 2,501 s each on 8 vCPUs (AMD EPYC, Intel Xeon).", "DD-RSH-CAM band edges of the host in our DFT code (4 atoms): 5 s on 16 vCPUs (AMD EPYC).", "DD-RSH-CAM relaxation, with a search for lower states, in our DFT code, 6 runs (96 atoms): 23 to 61 s each on one H200.", "HSE06 single point, with a search for lower states, in our DFT code (96 atoms): 13 s on one H200.", "DD-RSH-CAM single point, with a search for lower states, in our DFT code (96 atoms): 21 s on one H200.", "HSE06 single point of a reference in our DFT code, 2 runs (1 to 12 atoms): 19 to 36 s each on 8 vCPUs (AMD EPYC).", "r²SCAN+rVV10 single point, with a search for lower states, in our DFT code, 5 runs (96 atoms): 48 to 184 s each on 8 vCPUs (AMD EPYC).", "r²SCAN+rVV10 single point of a reference in our DFT code, 2 runs (1 to 12 atoms): 5 to 7 s each on 8 vCPUs (AMD EPYC).", "G₀W₀ of the host in our DFT code (4 atoms): 4 s on 32 vCPUs (AMD EPYC).", "G₀W₀ of a doped supercell in our DFT code (96 atoms): 29 s on 16 vCPUs (AMD EPYC)."]}